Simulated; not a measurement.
{"formula": "Ba2Ni2Ga", "space_group": "R-3m", "property": "relaxed structure and formation energy", "method": {"name": "r²SCAN+rVV10", "program": "dft", "known_error": "On layered crystals in our tests, it missed measured formation enthalpies by 0.08 eV per atom and volumes by 1.9% on average. Its competing phases and elements may have used one too. Put on one zero, their energies agreed within 0.13 meV per atom in nine of ten, but about one magnetic run in fifty ended in another state."}, "notes": ["A learned potential took the relaxation's first steps, and DFT finished it. No distortion of lower symmetry was looked for, except any that an order of spins or orbitals brings, so the crystal may be unstable against one.", "The hull is built from a list of measured and predicted phases of these elements, in the same method. Most of those were relaxed by a learned potential and then loosely by DFT, which in a few left the potential's cell as it was.", "In our tests the cohesive energies of 22 transition metals missed by 0.4 eV per atom on average, and a compound carries its elements' errors in proportion.", "The states at the Fermi level are averaged over about 0.1 eV.", "The formation energy is relative to bcc Ba, ferromagnetic fcc Ni and α-Ga.", "Our list of phases has no other structure of this formula, so none was compared.", "r²SCAN+rVV10 can give a metal moments that are too large, or that the real one lacks, and can choose the wrong order."], "caution": "Some of these results are doubtful; see the notes after them.", "values": {"formation_energy_eV_per_atom": -0.244, "energy_above_hull_meV_per_atom": 0, "cohesive_energy_eV_per_atom": 3.7, "band_gap_eV": 0.0, "states_at_fermi_level_per_eV_per_atom": 0.77, "unenhanced_sommerfeld_coefficient_mJ_per_K2_per_mol_of_atoms": 1.82, "density_g_per_cm3": 5.48, "volume_Å3_per_atom": 27.99, "magnetic_order": "ferromagnetic", "kind_of_order_is_decided_in_this_method": false, "net_moment_μB_per_formula_unit": 0.95, "dimensions_of_bonding": 2, "is_polar": false, "nearest_neighbours_Å": {"Ni–Ga": 2.45, "Ba–Ni": 2.94}, "neighbours": {"Ba": "4 Ni (1 at 2.94 and 3 at 3.28 Å)", "Ni": "3 Ga at 2.45 Å, 3 Ni at 2.53 Å and 4 Ba (1 at 2.94 and 3 at 3.28 Å)", "Ga": "6 Ni at 2.45 Å"}, "shortest_distances_of_other_pairs_Å": {"Ba–Ga": 3.53}, "lowest_mixture_of_other_formulas": [{"formula": "BaNi2Ga", "space_group": "R-3m", "share_of_atoms": 0.8, "formation_energy_eV_per_atom": -0.305, "structure_is_from": "OQMD"}, {"formula": "Ba", "share_of_atoms": 0.2}], "energy_above_that_mixture_meV_per_atom": 0}, "structure": {"cell": {"a": 4.195, "c": 27.551}, "sites": [["Ba", "6c", 0, 0, 0.4268], ["Ni", "6c", 0, 0, 0.32], ["Ga", "3a", 0, 0, 0]], "relaxed_in": "r²SCAN+rVV10", "before_relaxation": {"source": "a calculated one from the Alexandria database", "space_group": "R-3m", "cell": {"a": 4.248, "c": 28.71}, "sites": [["Ba", "6c", 0, 0, 0.4247], ["Ni", "6c", 0, 0, 0.3191], ["Ga", "3a", 0, 0, 0]]}}, "notes_on_the_results": {"notes": ["The strongest bonds, judged by their lengths, form layers, and the shortest contact between those is Ba–Ba at 4.03 Å.", "The magnetic order is undecided, since a rougher run with opposed spins, which are slight within the atomic spheres, ended near or below parallel spins and wasn't followed up.", "The Ba–Ba contact of 4.03 Å isn't counted as a bond, but is at most 5% longer than the bonds in Ba metal, so the crystal's bonding may well be three-dimensional after all."]}, "run_times": {"relaxation_and_ground_state": ["The learned potential PET-OMat, first guess at the structure, which DFT may not use (5 atoms): 11 s on 4 vCPUs (AMD EPYC).", "r²SCAN+rVV10 single point, 11 runs: from 7 s (5 atoms, 100 k-points, spin-polarised) to 37 s (5 atoms, 338 k-points, spin-polarised, light settings) on 4 vCPUs, summing to 3.7 min.", "r²SCAN+rVV10 relaxation, 2 runs (5 atoms, 338 k-points): 23 s (6 steps) and 58 s (spin-polarised, 5 steps) on 4 vCPUs (Intel Xeon Platinum 8259CL).", "r²SCAN+rVV10 single point with band energies (5 atoms, 722 k-points, bands at 180 k-points, spin-polarised): 1.9 min on 4 vCPUs (AMD EPYC 7R43).", "Together these used 29 vCPU-minutes."]}}